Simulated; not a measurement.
{"formula": "Ba2GaSi3", "space_group": "Fmmm", "property": "plasma frequency and Fermi velocity", "method": {"name": "r²SCAN", "program": "The DFT code and BoltzTraP2 26.3.1", "known_error": "In our tests on 28 metals, its plasma frequencies missed the measured ones by 13% in the median and were mostly too high, most of all in the magnets Fe and FeSn, at 1.7 and 2.6 times the measured."}, "notes": ["BoltzTraP2 interpolated the bands from 2178 irreducible k-points. The sums over the Fermi surface are at 300 K, without spin–orbit coupling. The plasma frequency is Drude's, unscreened. All electrons are taken to have one mean free path λ, which isn't calculated. Correlations that make electrons heavier are left out."], "values": {"plasma_frequency_eV": 3.64, "rms_fermi_velocity_1e5_m_per_s": 5.35, "resistivity_times_mean_free_path_1e-16_ohm_m2": 20.9, "lowest_plasma_frequency_eV": 2.18, "highest_plasma_frequency_eV": 4.19, "resistivity_times_mean_free_path_along_best_axis_1e-16_ohm_m2": 16.1, "resistivity_times_mean_free_path_along_worst_axis_1e-16_ohm_m2": 50.2}, "structure": {"cell": {"a": 8.322, "b": 10.302, "c": 14.416}, "sites": [["Ba", "8f", 0.25, 0.25, 0.25], ["Ba", "8h", 0, 0.247, 0], ["Ga", "8i", 0, 0, 0.3335], ["Si", "8i", 0, 0, 0.1647], ["Si", "16n", 0.247, 0, 0.0823]], "relaxed_in": "r²SCAN", "starting_structure": "a calculated one from the Alexandria database"}, "ground_state": {"method": "r²SCAN", "program": "dft", "energy_above_hull_meV_per_atom": 20, "magnetic_order": "none"}, "notes_on_the_results": {"notes": ["The plasma frequency is 4.19 eV along c, 4.19 along a and 2.18 along b, with a root mean square of 3.64. On their own k-mesh, these sums have 0.46 states per eV and atom at the Fermi level.", "The resistivity times λ is 16.1 × 10⁻¹⁶ Ω m² along c, 16.3 along a and 50.2 along b, with a harmonic mean of 20.9."]}, "run_times": {"this_property": ["r²SCAN single point with band energies, 10 runs (12 atoms, 144 k-points): from 8 s (bands at 48 k-points) to 40 s (bands at 1,089 k-points) on 16 vCPUs (AMD EPYC), summing to 3.6 min.", "BoltzTraP2, band interpolation and Boltzmann transport, 5 runs (12 atoms): from 4 s (7 bands, 48 irreducible k-points) to 26 s (7 bands, 2,178 irreducible k-points) on 4 vCPUs (Intel Xeon), summing to 45 s.", "Together these used 60 vCPU-minutes."]}}